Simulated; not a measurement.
{"formula": "SmMnSbO", "space_group": "P4/nmm", "property": "phonon spectrum", "method": {"name": "harmonic phonons by finite displacements in r²SCAN", "program": "Our DFT code for the forces and phonopy 4.13 for the interpolation, with our own scripts for the force constants and sums", "known_error": "In our tests of r²SCAN on magnetic insulators, mostly with a U, the highest optical frequency at Γ, without any longitudinal shift, was typically 1% from the measured one and at worst 35% (17 crystals), and the entropy, which lacks the spins' part, up to 22% too low (4)."}, "notes": ["The force constants are from frozen waves at 6 distinct wavevectors, on a superlattice that is at least 8 Å across.", "The LO–TO splitting is from Born charges and ε∞ found by perturbation theory in our DFT code with PBEsol+U, on the crystal as relaxed in PBEsol+U, with a U of 3.9 eV on Mn, so the longitudinal modes and the highest frequency are less sure than the rest.", "The optical frequencies at Γ are without the shift of the longitudinal modes.", "On a superlattice under 10 Å across the displacements may be off by 5% or more, since it has few of the long waves on which they rest.", "The sums over the modes are given whether or not the crystal survives to each temperature, and leave out anharmonicity, thermal expansion and the spins' part.", "The sums also lack the part of the 4f electrons that are held in the core.", "An instability between the calculated wavevectors could be missed, as could a weak one to a uniform strain.", "The Debye temperature is that of a Debye spectrum with the same mean frequency, and can lie far from the usual one, which rests on the sound waves.", "The dispersion's lines are in the reciprocal axes of the conventional cell, and run from Γ up to the wave that doubles the primitive cell. A point with * is interpolated, which is least sure for the lowest branches, and can make a real mode imaginary. At ζ = 0 the longitudinal modes have their shift for that direction. On a superlattice under 10 Å across, a low mode with * can be off by half or more, as one was in our test of HfVGe.", "Our tests of these vibrations against measurement had no crystal with a partly filled 4f shell in the core.", "The values leave out spin–orbit coupling.", "The remaining notes are on the crystal's structure and ground state.", "Sm is calculated as trivalent, with its 4f electrons held in the core, so their moment and levels are left out. Its PAW file is pslibrary's, regenerated with an added f projector that was set by agreement with VASP.", "Sm's empty 4f level may really lie below the conduction band, and narrow the gap.", "The ground state's values with spin–orbit coupling are our DFT code's without it, plus the changes that VASP finds in r²SCAN, since our DFT code can't add it with our PAW files that hold 4f electrons in the core.", "r²SCAN can choose the wrong magnetic order, or give one to a crystal that really has none."], "caution": "The crystal's structure or ground state is in some doubt; see the notes after the results.", "values": {"has_imaginary_modes": false, "highest_frequency_cm-1": 523, "optical_frequencies_at_gamma_cm-1": [55, 55, 78, 85, 85, 122, 122, 143, 168, 169, 185, 185, 205, 205, 233, 327, 327, 346, 416, 451, 451], "highest_longitudinal_frequency_at_gamma_cm-1": 500, "frequencies_at_zone_boundary_cm-1": {"Z": [32, 32, 39, 39, 58, 62, 89, 89, 121, 121, 150, 166, 169, 185, 185, 205, 205, 239, 328, 328, 345, 451, 451, 508], "M": [59, 59, 99, 99, 100, 100, 115, 115, 124, 124, 149, 149, 192, 192, 194, 194, 225, 225, 307, 307, 321, 321, 523, 523], "A": [63, 63, 99, 99, 101, 101, 115, 115, 124, 124, 149, 149, 190, 190, 196, 196, 225, 225, 309, 309, 321, 321, 522, 522], "X": [64, 64, 70, 70, 85, 85, 102, 102, 123, 123, 171, 171, 184, 184, 192, 192, 215, 215, 345, 345, 395, 395, 461, 461], "R": [67, 67, 70, 70, 78, 78, 102, 102, 126, 126, 171, 171, 184, 184, 192, 192, 215, 215, 342, 342, 395, 395, 464, 464]}, "dispersion_cm-1": {"(ζ, 0, 0)": {"ζ = 0": [0, 0, 0, 55, 63, 78, 85, 85, 122, 122, 143, 168, 169, 185, 192, 205, 205, 233, 327, 346, 389, 416, 451, 451], "ζ = 1/8*": [21, 26, 42, 61, 69, 70, 84, 93, 121, 133, 144, 164, 167, 185, 196, 204, 204, 232, 333, 344, 402, 402, 447, 454], "ζ = 1/4*": [43, 46, 64, 65, 74, 81, 84, 104, 117, 142, 153, 160, 167, 186, 200, 201, 203, 227, 342, 348, 375, 428, 436, 460], "ζ = 3/8*": [59, 60, 68, 68, 77, 90, 93, 111, 115, 132, 166, 167, 173, 188, 194, 197, 209, 221, 342, 355, 371, 418, 449, 464], "ζ = 1/2": [64, 64, 70, 70, 85, 85, 102, 102, 123, 123, 171, 171, 184, 184, 192, 192, 215, 215, 345, 345, 395, 395, 461, 461]}, "(ζ, ζ, 0)": {"ζ = 0": [0, 0, 0, 55, 63, 78, 85, 85, 122, 122, 143, 168, 169, 185, 192, 205, 205, 233, 327, 346, 389, 416, 451, 451], "ζ = 1/8*": [28, 35, 55, 58, 65, 82, 89, 93, 129, 134, 144, 162, 163, 189, 198, 199, 206, 230, 319, 353, 391, 418, 436, 463], "ζ = 1/4*": [48, 55, 62, 73, 81, 98, 99, 111, 135, 137, 155, 159, 168, 184, 194, 207, 209, 223, 310, 350, 352, 395, 470, 490], "ζ = 3/8*": [55, 59, 82, 92, 94, 99, 114, 116, 128, 128, 150, 162, 183, 185, 195, 199, 220, 223, 306, 320, 335, 345, 509, 514], "ζ = 1/2": [59, 59, 99, 99, 100, 100, 115, 115, 124, 124, 149, 149, 192, 192, 194, 194, 225, 225, 307, 307, 321, 321, 523, 523]}, "(0, 0, ζ)": {"ζ = 0": [0, 0, 0, 55, 55, 85, 85, 91, 122, 122, 143, 168, 169, 185, 185, 205, 205, 240, 327, 327, 346, 451, 451, 500], "ζ = 1/8*": [9, 9, 16, 54, 54, 86, 86, 89, 122, 122, 144, 167, 169, 185, 185, 205, 205, 240, 327, 327, 346, 451, 451, 501], "ζ = 1/4*": [18, 18, 32, 49, 49, 82, 87, 87, 122, 122, 147, 167, 169, 185, 185, 205, 205, 240, 328, 328, 345, 451, 451, 504], "ζ = 3/8*": [27, 27, 44, 44, 47, 73, 89, 89, 121, 121, 149, 166, 169, 185, 185, 205, 205, 239, 328, 328, 345, 451, 451, 507], "ζ = 1/2": [32, 32, 39, 39, 58, 62, 89, 89, 121, 121, 150, 166, 169, 185, 185, 205, 205, 239, 328, 328, 345, 451, 451, 508]}}, "density_of_states": {"bin_width_cm-1": 40, "percent_of_modes": [1, 16, 16, 11, 19, 11, 0, 2, 9, 4, 3, 4, 3, 0]}, "mean_frequency_cm-1": 198, "mean_frequency_by_element_cm-1": {"Sm": 123, "Mn": 167, "Sb": 115, "O": 388}, "debye_temperature_of_the_mean_frequency_K": 381, "widest_gap_cm-1": 65, "branch_groups": [{"branches": 18, "range_cm-1": [0, 240], "kinetic_energy_percent": {"Mn": 33, "Sb": 33, "Sm": 33}}, {"branches": 6, "range_cm-1": [305, 523], "kinetic_energy_percent": {"O": 97}}], "zero_point_energy_meV_per_atom": 36.9, "vibrational_free_energy_meV_per_atom": {"50 K": 36, "100 K": 32, "200 K": 13, "298 K": -16, "600 K": -146, "1000 K": -378}, "vibrational_entropy_J_per_K_mol_atoms": {"50 K": 4.1, "100 K": 11.7, "200 K": 24.0, "298 K": 32.6, "600 K": 49.1, "1000 K": 61.7}, "isochoric_heat_capacity_J_per_K_mol_atoms": {"50 K": 7.5, "100 K": 14.5, "200 K": 20.5, "298 K": 22.6, "600 K": 24.3, "1000 K": 24.7}, "isochoric_specific_heat_at_298_K_J_per_g_K": 0.264, "mean_on_site_force_constant_N_per_m": {"Sm": 166, "Mn": 100, "Sb": 117, "O": 148}, "rms_displacement_along_one_axis_at_298_K_Å": {"Sm": 0.082, "Mn": 0.101, "Sb": 0.095, "O": 0.084}, "rms_displacement_along_one_axis_at_0_K_Å": {"Sm": 0.034, "Mn": 0.047, "Sb": 0.039, "O": 0.055}, "rms_displacement_by_axis_at_298_K_Å": {"Sm": {"c": 0.092, "perpendicular to c": 0.076}, "Mn": {"c": 0.11, "perpendicular to c": 0.096}, "Sb": {"c": 0.088, "perpendicular to c": 0.099}, "O": {"c": 0.099, "perpendicular to c": 0.076}}}, "structure": {"origin_choice": 2, "cell": {"a": 4.135, "c": 9.51}, "sites": [["Sm", "2c", 0.25, 0.25, 0.3866], ["Mn", "2a", 0.75, 0.25, 0], ["Sb", "2c", 0.25, 0.25, 0.8154], ["O", "2b", 0.75, 0.25, 0.5]], "relaxed_in": "r²SCAN", "starting_structure": "a calculated one from the Materials Project"}, "ground_state": {"method": "r²SCAN", "program": "our DFT code", "energy_above_hull_meV_per_atom": 0, "magnetic_order_without_4f_moments": "antiferromagnetic"}, "notes_on_the_results": {"notes": ["The zone's boundary is listed only where a wave doubles the cell. The softest mode there has 84% of its kinetic energy on Sm, and moves the atoms mostly perpendicular to c.", "The forces are those of its calculated antiferromagnetic order at 0 K.", "The remaining notes are on the crystal's structure and ground state.", "Without a U, the gap in r²SCAN of a compound with moments on an open d shell can be several times too narrow."]}, "run_times": {"this_property": ["Our DFT code, r²SCAN single point (8 atoms, 512 k-points, spin-polarised): 63 s on 4 vCPUs (Intel Xeon).", "Our DFT code, r²SCAN single point, 23 runs (spin-polarised): from 43 s (8 atoms, 512 k-points) to 2.0 min (16 atoms, 256 k-points) on 16 vCPUs (AMD EPYC), summing to 31 min.", "Our DFT code, PBEsol+U single point, 2 runs (8 atoms, spin-polarised): 15 s (64 k-points) and 41 s (256 k-points) on 4 vCPUs.", "Our DFT code, PBEsol+U relaxation (8 atoms, 100 k-points, spin-polarised, 7 steps): 98 s on 4 vCPUs (Intel Xeon).", "Our DFT code, PBEsol+U single point with band energies, 2 runs (8 atoms, 256 k-points, spin-polarised): 36 s (bands at 20 k-points) and 65 s (bands at 92 k-points) on 4 vCPUs (Intel Xeon).", "Our DFT code, PBEsol+U DFPT permittivity and Born charges with their ground state (8 atoms, 128 k-points, 128-point k-mesh for the field's response in a reduced basis, 1,344-point k-mesh for the sum of the electric susceptibility, spin-polarised): 1.9 min on 16 vCPUs (AMD EPYC).", "phonopy, phonon spectrum and thermal properties from given force constants (8 atoms): 2 s on 4 vCPUs (AMD EPYC).", "phonopy, phonon density of states from given force constants (8 atoms): 2 s on 4 vCPUs (AMD EPYC).", "phonopy, phonon dispersion from given force constants (8 atoms): 2 s on 4 vCPUs (AMD EPYC).", "Together these used 9.2 vCPU-hours."]}}